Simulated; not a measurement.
{"material": "amorphous Al₁O₁.₀₉N₀.₂₇ on 4H-SiC", "family": "amorphous insulators on GaN and silicon carbide", "design": {"channel": "4H-SiC", "host": "Al", "guest": "Al", "share": 0.4, "nitrogen": 0.2}, "what": "one cell of amorphous Al₁O₁.₀₉N₀.₂₇", "formula": "Al55N15O60", "method": "Quenched from the melt with the learned potential PET-MAD, which also gave the vibrations, and relaxed with its cell in r²SCAN (our DFT code). The gap with vibrations is from one snapshot, so its difference from the gap at rest is noisy. A gap is at Γ. It passes over one filled level for every 20 anions, and up to as many empty ones that are spread over fewer than ten atoms. Our DFT code is version 0.2.0, and VASP is version 6.6.1, in our patched build r10. PET-MAD gives forces in two ways, as the gradient of its energy and by a quicker direct prediction, which needn't agree with it. This cell was quenched with the gradient, and the glasses in the method's own check against measurements with the direct forces. The optical permittivity is from r²SCAN in VASP.", "check_against_measurements": {"summary": "Barriers for holes were compared with 18 photoemission values from three groups, mostly of simple oxides on GaN. A change of insulator within one group's values was 0.63 eV off, against 1.03 eV for predicting no change, but among the metal oxides alone it was hardly better than predicting no change. Barriers for electrons failed the same check (1.6 eV off, no better than no change), and oxynitrides, the interface's own dipole and the other properties are unchecked.", "properties": {"barrier for holes": {"bar": "missed, with an error in a change of 0.63 eV, where 0.5 was allowed and predicting no change gives 1.03", "least_change_taken_as_resolved": "0.65 eV"}}, "failed": {"barrier for electrons": "an error in a change of 1.63 eV, against a bar of 0.50 and 1.60 for predicting no change"}}, "known_limit": "Against 12 measured cases on GaN and SiC, ten of this method's conduction edges were within about 0.8 eV, as often high as low. MgO's was about 3 eV too low, and that of an oxide of Al and Ti 1.5 eV too high. So a change in the barrier for electrons between insulators was no better than predicting none.", "caveats": ["By our own rule, a cell is partly crystallised if its cations' strongest Bragg peak is over half a perfect crystal's. Glassy ones have 0.15 to 0.4 of it, and some lie between.", "The hybrid's gaps of these glasses can miss those of real films by about 2 eV either way. Silica's is 9.9 eV against a measured 8.9 (Afanas'ev and Stesmans, 2000), and MgO's barriers on GaN are 2.3 eV for holes and 0.1 for electrons, against a measured 1.2 and 2.8 (Supardan and colleagues, 2019)."], "quench_ps": 13.8, "partly_crystallised": false, "density_g_cm3": 2.942, "optical_permittivity_zz": 2.969, "gap_ev": {"r2scan": 3.862, "hse06": 4.817, "dielectric_dependent_pbe0": 6.337, "dielectric_dependent_pbe0_with_vibrations": 6.146}, "cations": {"Al": {"anions_around": 4.273, "median_bond_angstrom": 1.811}}, "largest_force_left_ev_angstrom": 0.032, "structure_from_learned_potential": {"lattice_angstrom": [[11.475, 0.0, 0.0], [0.0, 11.475, 0.0], [0.0, 0.0, 11.475]], "sites_fractional": [["O", 0.8563, 0.4502, 0.4906], ["O", 0.0122, 0.8329, 0.9176], ["Al", 0.9356, 0.6472, 0.7124], ["O", 0.5637, 0.6428, 0.9426], ["O", 0.7907, 0.5967, 0.0749], ["Al", 0.7702, 0.6287, 0.2269], ["O", 0.1188, 0.1481, 0.7601], ["O", 0.2108, 0.3314, 0.5779], ["O", 0.2884, 0.2234, 0.3594], ["Al", 0.6066, 0.0788, 0.2139], ["O", 0.7217, 0.7703, 0.2253], ["Al", 0.3625, 0.3364, 0.616], ["O", 0.2834, 0.6186, 0.579], ["Al", 0.7268, 0.6471, 0.9338], ["O", 0.7289, 0.3931, 0.686], ["Al", 0.9455, 0.3235, 0.0249], ["O", 0.7913, 0.3284, 0.9955], ["Al", 0.3203, 0.9058, 0.5814], ["Al", 0.1975, 0.8452, 0.3575], ["O", 0.4845, 0.7106, 0.2342], ["Al", 0.4135, 0.3033, 0.8579], ["Al", 0.0462, 0.7825, 0.5458], ["Al", 0.9146, 0.5949, 0.4672], ["Al", 0.4211, 0.4303, 0.089], ["O", 0.2089, 0.9894, 0.9129], ["O", 0.0087, 0.0566, 0.3128], ["Al", 0.4994, 0.5631, 0.2955], ["O", 0.3813, 0.5416, 0.1818], ["O", 0.7846, 0.369, 0.2528], ["Al", 0.9881, 0.9319, 0.2202], ["Al", 0.4912, 0.7457, 0.8531], ["O", 0.5688, 0.3279, 0.8613], ["O", 0.6396, 0.3793, 0.4719], ["O", 0.8399, 0.0846, 0.5219], ["O", 0.6981, 0.8675, 0.5716], ["N", 0.4, 0.0213, 0.5118], ["O", 0.5773, 0.4127, 0.0826], ["N", 0.0458, 0.3145, 0.3248], ["Al", 0.1106, 0.2257, 0.6309], ["Al", 0.2165, 0.6513, 0.7105], ["Al", 0.2906, 0.584, 0.9136], ["Al", 0.0481, 0.4731, 0.8382], ["O", 0.8176, 0.7002, 0.7992], ["Al", 0.6091, 0.4543, 0.6083], ["Al", 0.8034, 0.0696, 0.8364], ["Al", 0.2597, 0.1121, 0.8107], ["Al", 0.7409, 0.4449, 0.3803], ["N", 0.8634, 0.6941, 0.5782], ["O", 0.1704, 0.133, 0.1474], ["O", 0.2422, 0.4428, 0.3816], ["N", 0.3294, 0.7163, 0.8146], ["O", 0.9756, 0.919, 0.5406], ["N", 0.2242, 0.6952, 0.2995], ["O", 0.6755, 0.0257, 0.8968], ["Al", 0.0523, 0.1843, 0.2361], ["Al", 0.447, 0.6386, 0.5717], ["O", 0.608, 0.614, 0.6037], ["O", 0.295, 0.9678, 0.7208], ["O", 0.3121, 0.2086, 0.9327], ["O", 0.2722, 0.9718, 0.3075], ["Al", 0.9437, 0.4148, 0.2647], ["N", 0.0303, 0.3333, 0.8985], ["Al", 0.5378, 0.2822, 0.4014], ["N", 0.855, 0.964, 0.1456], ["Al", 0.7035, 0.3248, 0.122], ["Al", 0.3747, 0.086, 0.3695], ["Al", 0.5825, 0.9483, 0.8071], ["N", 0.9044, 0.5763, 0.3057], ["Al", 0.4502, 0.1237, 0.622], ["Al", 0.7365, 0.8739, 0.1082], ["N", 0.5898, 0.9364, 0.1436], ["Al", 0.5474, 0.9183, 0.5345], ["O", 0.5689, 0.9037, 0.387], ["O", 0.9773, 0.4417, 0.1166], ["O", 0.704, 0.1682, 0.1329], ["O", 0.2294, 0.6653, 0.0334], ["O", 0.4414, 0.8, 0.5835], ["O", 0.7071, 0.5005, 0.8776], ["N", 0.1063, 0.9095, 0.1088], ["O", 0.1952, 0.8451, 0.5126], ["Al", 0.3336, 0.3575, 0.2931], ["N", 0.9366, 0.0818, 0.9301], ["Al", 0.5788, 0.825, 0.2648], ["Al", 0.0589, 0.9785, 0.9671], ["Al", 0.9782, 0.2111, 0.8168], ["Al", 0.8743, 0.3891, 0.6328], ["O", 0.9602, 0.4967, 0.7089], ["N", 0.4592, 0.8995, 0.9023], ["N", 0.3958, 0.459, 0.933], ["O", 0.0152, 0.685, 0.1374], ["O", 0.6094, 0.7939, 0.7639], ["Al", 0.332, 0.6974, 0.1733], ["Al", 0.4569, 0.9346, 0.0576], ["O", 0.6588, 0.5577, 0.3102], ["Al", 0.9802, 0.0628, 0.4661], ["O", 0.0393, 0.83, 0.3277], ["O", 0.455, 0.461, 0.6382], ["Al", 0.8653, 0.8361, 0.8656], ["O", 0.3337, 0.319, 0.1438], ["N", 0.5167, 0.1524, 0.3142], ["O", 0.1888, 0.5311, 0.8059], ["Al", 0.2464, 0.9748, 0.152], ["Al", 0.7259, 0.3425, 0.8422], ["O", 0.077, 0.7182, 0.6896], ["Al", 0.101, 0.7622, 0.0372], ["O", 0.1014, 0.1536, 0.5001], ["O", 0.0636, 0.6446, 0.4588], ["Al", 0.0519, 0.6758, 0.2927], ["O", 0.5574, 0.0221, 0.6728], ["O", 0.7604, 0.8009, 0.9745], ["Al", 0.2655, 0.5914, 0.4219], ["O", 0.8412, 0.9423, 0.7504], ["Al", 0.8472, 0.1031, 0.0784], ["Al", 0.9428, 0.5764, 0.0586], ["Al", 0.2941, 0.1875, 0.0801], ["O", 0.3418, 0.8461, 0.1159], ["Al", 0.5626, 0.4793, 0.9299], ["O", 0.4263, 0.5976, 0.4255], ["O", 0.4795, 0.3982, 0.315], ["Al", 0.3084, 0.8819, 0.8481], ["Al", 0.8282, 0.9492, 0.5897], ["O", 0.4645, 0.254, 0.5326], ["O", 0.9917, 0.5924, 0.9178], ["O", 0.9715, 0.2764, 0.662], ["Al", 0.7111, 0.7304, 0.6461], ["O", 0.3745, 0.0597, 0.1032], ["N", 0.3675, 0.2163, 0.7274], ["O", 0.9428, 0.212, 0.1309], ["O", 0.8106, 0.2162, 0.7974], ["Al", 0.1646, 0.2979, 0.4261]]}, "structure_after_r2scan": {"lattice_angstrom": [[10.976, 0.152, -0.158], [0.152, 11.416, -0.129], [-0.158, -0.129, 11.963]], "sites_fractional": [["O", 0.8612, 0.457, 0.4906], ["O", 0.0041, 0.8362, 0.9226], ["Al", 0.9361, 0.6671, 0.6929], ["O", 0.5695, 0.6376, 0.9389], ["O", 0.7813, 0.5737, 0.0921], ["Al", 0.7668, 0.6183, 0.2339], ["O", 0.1151, 0.1486, 0.7535], ["O", 0.2078, 0.3404, 0.5745], ["O", 0.2991, 0.2267, 0.3644], ["Al", 0.6046, 0.0753, 0.2089], ["O", 0.7329, 0.7655, 0.2253], ["Al", 0.3639, 0.3394, 0.6177], ["O", 0.2802, 0.6189, 0.5825], ["Al", 0.751, 0.6243, 0.9448], ["O", 0.7295, 0.3953, 0.6876], ["Al", 0.9506, 0.316, 0.0229], ["O", 0.7888, 0.3148, 0.9962], ["Al", 0.3211, 0.9099, 0.5856], ["Al", 0.1995, 0.8488, 0.3583], ["O", 0.4927, 0.6875, 0.2189], ["Al", 0.4047, 0.3047, 0.8589], ["Al", 0.0423, 0.7902, 0.5384], ["Al", 0.9215, 0.5973, 0.4585], ["Al", 0.4103, 0.4294, 0.0867], ["O", 0.2069, 0.9901, 0.907], ["O", 0.0076, 0.06, 0.3129], ["Al", 0.4954, 0.554, 0.3017], ["O", 0.3642, 0.5264, 0.1923], ["O", 0.7849, 0.3687, 0.2518], ["Al", 0.9868, 0.9377, 0.2179], ["Al", 0.498, 0.742, 0.8534], ["O", 0.5645, 0.3273, 0.8621], ["O", 0.6451, 0.3726, 0.4758], ["O", 0.8315, 0.0986, 0.5151], ["O", 0.6889, 0.8811, 0.5716], ["N", 0.4152, 0.0213, 0.5242], ["O", 0.5729, 0.4146, 0.0808], ["N", 0.0457, 0.3094, 0.3273], ["Al", 0.1147, 0.2304, 0.6306], ["Al", 0.2154, 0.6535, 0.711], ["Al", 0.2844, 0.5921, 0.9137], ["Al", 0.0239, 0.4866, 0.8438], ["O", 0.8157, 0.7195, 0.7757], ["Al", 0.6121, 0.4556, 0.604], ["Al", 0.814, 0.0662, 0.8279], ["Al", 0.26, 0.1112, 0.8091], ["Al", 0.7416, 0.4334, 0.3833], ["N", 0.8684, 0.7064, 0.5593], ["O", 0.1755, 0.1333, 0.1518], ["O", 0.2374, 0.4456, 0.3824], ["N", 0.3299, 0.7161, 0.816], ["O", 0.9723, 0.9292, 0.5277], ["N", 0.2263, 0.6984, 0.2987], ["O", 0.7211, 0.9701, 0.8968], ["Al", 0.0531, 0.1828, 0.2376], ["Al", 0.4459, 0.6363, 0.5679], ["O", 0.6134, 0.6156, 0.5994], ["O", 0.3003, 0.968, 0.7229], ["O", 0.3161, 0.2017, 0.9328], ["O", 0.2772, 0.9743, 0.3129], ["Al", 0.9499, 0.4126, 0.2596], ["N", 0.0245, 0.3432, 0.8967], ["Al", 0.538, 0.2732, 0.4095], ["N", 0.8523, 0.9693, 0.1379], ["Al", 0.7031, 0.325, 0.1201], ["Al", 0.3844, 0.0828, 0.3805], ["Al", 0.5846, 0.9454, 0.815], ["N", 0.9168, 0.5743, 0.3027], ["Al", 0.4635, 0.1282, 0.6366], ["Al", 0.7447, 0.8613, 0.1066], ["N", 0.5936, 0.9278, 0.1432], ["Al", 0.5392, 0.9007, 0.5112], ["O", 0.5424, 0.8714, 0.3739], ["O", 0.9909, 0.4328, 0.1186], ["O", 0.6906, 0.1684, 0.1252], ["O", 0.2271, 0.6687, 0.0339], ["O", 0.4398, 0.7967, 0.578], ["O", 0.7132, 0.4895, 0.8812], ["N", 0.1076, 0.9158, 0.1091], ["O", 0.1963, 0.8529, 0.5067], ["Al", 0.329, 0.3623, 0.2879], ["N", 0.9408, 0.0943, 0.9315], ["Al", 0.5775, 0.8124, 0.2505], ["Al", 0.0587, 0.9812, 0.9685], ["Al", 0.9796, 0.2195, 0.8122], ["Al", 0.8751, 0.4033, 0.6311], ["O", 0.9526, 0.5155, 0.7098], ["N", 0.463, 0.8962, 0.9082], ["N", 0.3849, 0.4595, 0.9362], ["O", 0.0139, 0.6875, 0.1365], ["O", 0.6007, 0.7975, 0.7565], ["Al", 0.3292, 0.6909, 0.1751], ["Al", 0.4566, 0.9241, 0.0576], ["O", 0.6615, 0.5556, 0.3243], ["Al", 0.9763, 0.0716, 0.4599], ["O", 0.0341, 0.834, 0.3214], ["O", 0.455, 0.4659, 0.635], ["Al", 0.844, 0.8442, 0.8672], ["O", 0.3354, 0.3123, 0.1437], ["N", 0.5311, 0.1375, 0.3272], ["O", 0.1664, 0.552, 0.8146], ["Al", 0.2522, 0.977, 0.1623], ["Al", 0.7253, 0.3386, 0.8383], ["O", 0.0798, 0.7351, 0.6803], ["Al", 0.0934, 0.7695, 0.0409], ["O", 0.1038, 0.1573, 0.5026], ["O", 0.0764, 0.6485, 0.4544], ["Al", 0.0532, 0.6802, 0.2866], ["O", 0.5704, 0.0593, 0.7241], ["O", 0.7731, 0.774, 0.9835], ["Al", 0.2515, 0.5962, 0.4262], ["O", 0.8573, 0.9517, 0.7345], ["Al", 0.8424, 0.1064, 0.0695], ["Al", 0.9408, 0.569, 0.0746], ["Al", 0.2962, 0.1828, 0.0756], ["O", 0.3466, 0.8419, 0.1264], ["Al", 0.561, 0.477, 0.9339], ["O", 0.4222, 0.5989, 0.4255], ["O", 0.4836, 0.3904, 0.3205], ["Al", 0.3076, 0.8813, 0.8451], ["Al", 0.8256, 0.9663, 0.5857], ["O", 0.4719, 0.2513, 0.5421], ["O", 0.9389, 0.5866, 0.9315], ["O", 0.9728, 0.2891, 0.6649], ["Al", 0.7095, 0.7406, 0.6435], ["O", 0.3813, 0.0554, 0.1038], ["N", 0.3576, 0.2245, 0.7274], ["O", 0.9429, 0.2112, 0.1307], ["O", 0.807, 0.2112, 0.7911], ["Al", 0.1678, 0.2997, 0.4288]]}, "run_times": ["r²SCAN and HSE06 on the channel's crystal in our DFT code (8 atoms): 8 s on 16 vCPUs (Intel Xeon).", "melt and quench of the insulator on the channel with PET-MAD, 10 runs (297 atoms): 1,316 to 2,734 s each on 16 vCPUs (AMD EPYC).", "r²SCAN relaxation of the stack in our DFT code, 10 runs (393 atoms): 137 to 563 s each on 16 vCPUs (AMD EPYC, Intel Xeon).", "melt, quench and vibrations of the glass with PET-MAD, on its energy's gradient, 6 runs (130 atoms): 3,386 to 4,934 s each on 4 vCPUs (Intel Xeon).", "r²SCAN relaxation of the glass in our DFT code, 6 runs (130 atoms): 61 to 313 s each on 16 vCPUs (AMD EPYC, Intel Xeon).", "levels of the glass in our DFT code, once with HSE06 and twice with dielectric-dependent PBE0, 6 runs (130 atoms): 132 to 241 s each on 16 vCPUs (AMD EPYC)."]}